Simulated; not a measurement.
{"material": "amorphous SiO₂/largely crystalline HfO₂ with an oxide layer of 75% Ce and 25% Nb", "family": "dipole layers between amorphous silica and largely crystalline hafnia", "design": {"dopant": "Nb", "codopant": "Ce", "share": 75}, "added_cations_1e14_per_cm2": {"Ce": 5.44, "Nb": 1.81}, "method": "Learned potentials made this structure. NEP89 quenched the two films, and PET-MAD relaxed them, and then, with every mass set to 25 u, melted the middle of the stack at 5000 K, held it at 3200 K for 4.5 ps, cooled it to 1400 K in 9 ps and then to 100 K, and relaxed it. r²SCAN at 500 eV (PAW, Γ point, dipole correction) then relaxed it for up to 12 steps, towards 0.12 eV/Å. Atoms tagged 0 stayed where the potentials put them, and those tagged 2 moved as one body. The undoped stacks' and crystalline oxides' values were calculated beforehand in the DFT code, with the same PAW files. A threshold shift is the vacuum step of a blank, which is the same stack with a layer of HfO₂, less this stack's.", "check_against_measurements": "This method missed its check: for six elements, differences between mean shifts were 0.32 V off, where 0.25 was allowed and predicting no change gives 0.44. That supports a large change's direction, and not its size. The other quantities are unchecked. No measured shift was compared for Ce. No measured shift was compared for Nb.", "limits": "There is no silicon channel, gate metal or fixed charge, and the layer was put at the interface by hand. The potentials have no explicit long-range electrostatics. PET-MAD's energies favour large dipoles more than r²SCAN's do, so it probably exaggerates differences between layers. The slab's free faces can set its gap. The melt's height is fixed by an assumed volume for each oxide, which the added thickness mostly repeats.", "note": "This is one small glass. Its step scatters from glass to glass by 0.6 to 1.2 V, depending on the layer, so only the mean of many is a prediction. A state's shares are as the DFT code divides it among the atoms, and another division would give other shares.", "zero_of_the_shifts": "The blank only adds HfO₂ to HfO₂, which should shift nothing, yet its vacuum step lies 0.26 ± 0.05 V from that of the stack with no layer, for an unknown cause. So the zero of these shifts is unsure by about that much, and those from the blank were mostly more negative than the measured ones.", "threshold_shift_of_all_cells_V": {"mean": -0.548, "standard_error": 0.058, "cells": 121, "mean_from_the_stack_with_no_layer": -0.285}, "r2SCAN": {"vacuum_step_hafnia_less_silica_eV": 0.055, "slab_gap_eV": 0.421, "highest_filled_state_shares": {"O": 0.96, "Si": 0.0, "Hf": 0.04, "Ce": 0.0, "Nb": 0.0}, "lowest_empty_state_shares": {"O": 0.03, "Si": 0.0, "Hf": 0.0, "Ce": 0.96, "Nb": 0.0}, "threshold_shift_V": -1.451, "largest_force_left_eV_per_angstrom": 0.094, "dopants": {"Ce": {"effective_coordination_number": 3.99, "oxygen_bond_angstrom": 2.179, "share_of_its_oxygens_on_Si": 0.65, "share_of_its_oxygens_on_Hf": 0.43}, "Nb": {"effective_coordination_number": 4.59, "oxygen_bond_angstrom": 1.919, "share_of_its_oxygens_on_Si": 0.1, "share_of_its_oxygens_on_Hf": 0.9}}, "Si_O_Si_bridges": 38, "oxygens_on_one_Si": 21, "O_O_bonds": 0}, "structure_from_the_learned_potentials": {"cell_angstrom": [10.5, 10.5, 30.0], "elements": "O O Si O Si O O O O O Si Si O O O O O O O Si O O Si O O O O O Si O O O O Si O Si O Si O O Si O O O Si O O O Si O Si Si Si Si Si O O O O O O O O O Si Si Si Si O Si O Si O O O Hf O O O O O O O Hf Hf O O O O O Hf Hf O O O O O O Hf Hf O O Hf O Hf O O Hf Hf O Hf Hf O O Hf O Hf O O Hf O O O O O O Hf O Hf O O Hf O O O Hf O Hf Hf O O Hf Hf O Ce Nb Ce O O O O Ce Ce O O O O Nb O Ce O O O O Ce O O O O", "tags": "1110110010000111110001001100101010111010100110110100000000110000011111112122121211122221112122111121111112211221122212222121222211221112112221121111111111111111111111111", "positions_angstrom": [[4.412, 4.29, 10.849], [10.21, 4.255, 9.653], [1.248, 0.744, 9.471], [2.556, 7.418, 8.912], [1.772, 5.064, 16.46], [6.982, 7.403, 14.696], [2.048, 0.667, 8.085], [3.734, 3.728, 6.151], [1.176, 9.678, 10.027], [0.396, 8.59, 7.867], [4.088, 7.032, 8.562], [5.14, 9.681, 7.032], [4.251, 5.845, 7.474], [10.266, 1.343, 9.267], [8.081, 0.735, 15.766], [0.494, 1.38, 14.817], [0.708, 7.349, 10.509], [1.162, 6.579, 16.631], [7.866, 5.01, 7.762], [4.957, 4.532, 6.836], [5.914, 10.472, 8.234], [8.156, 10.496, 9.643], [1.022, 4.642, 8.725], [4.654, 8.32, 7.772], [4.838, 1.581, 11.795], [6.425, 8.742, 10.31], [7.579, 8.41, 8.063], [7.849, 2.363, 8.502], [2.976, 5.632, 13.897], [9.134, 9.117, 5.99], [2.568, 6.027, 12.339], [1.551, 3.405, 7.813], [6.987, 4.606, 10.066], [1.189, 8.236, 9.215], [2.837, 10.078, 15.875], [1.389, 5.98, 11.209], [9.332, 5.271, 18.688], [7.139, 3.821, 8.582], [0.355, 2.829, 12.535], [9.204, 5.132, 5.619], [8.27, 7.029, 13.811], [6.347, 9.361, 5.957], [3.873, 10.435, 6.359], [2.022, 5.102, 9.967], [6.587, 8.202, 11.833], [7.524, 7.031, 5.876], [5.916, 6.723, 11.932], [8.285, 2.136, 11.039], [2.306, 0.413, 6.501], [2.114, 1.6, 10.493], [7.704, 5.474, 6.214], [7.001, 9.549, 9.057], [0.225, 5.644, 6.007], [2.143, 3.384, 6.271], [7.676, 8.526, 6.437], [5.615, 3.677, 8.053], [6.231, 4.824, 5.807], [2.024, 1.841, 5.768], [4.961, 6.451, 9.768], [9.766, 0.313, 12.749], [0.423, 7.21, 5.551], [0.58, 5.734, 7.601], [1.295, 9.807, 5.836], [1.266, 4.502, 5.442], [0.193, 8.676, 6.276], [5.685, 5.366, 10.916], [10.106, 1.751, 13.479], [8.706, 1.524, 9.606], [8.162, 7.83, 12.27], [9.56, 4.076, 17.552], [5.502, 8.856, 16.656], [5.663, 4.141, 13.845], [9.221, 6.92, 22.723], [9.857, 8.158, 19.287], [7.471, 9.673, 24.497], [5.724, 8.384, 24.117], [7.655, 5.69, 20.89], [2.225, 4.4, 22.533], [4.691, 8.52, 19.529], [3.975, 1.99, 24.555], [8.678, 4.092, 16.229], [8.549, 0.127, 18.543], [7.529, 3.178, 20.528], [9.227, 3.142, 24.121], [0.473, 0.556, 23.022], [5.729, 4.392, 22.536], [0.477, 1.99, 24.55], [2.815, 3.084, 19.273], [1.565, 8.738, 13.608], [7.412, 0.507, 20.851], [9.222, 8.385, 24.115], [9.415, 4.026, 20.466], [3.968, 9.674, 24.491], [7.472, 7.233, 24.543], [4.123, 0.376, 20.91], [7.836, 7.618, 17.327], [4.038, 5.309, 20.881], [6.251, 9.526, 12.716], [7.473, 5.801, 23.017], [7.993, 6.9, 19.214], [8.996, 2.838, 18.478], [0.305, 0.356, 20.758], [7.188, 1.816, 19.036], [5.397, 3.051, 19.315], [2.114, 4.665, 20.376], [3.97, 7.235, 24.543], [3.973, 4.43, 24.489], [1.764, 1.222, 19.549], [2.009, 8.205, 15.54], [0.468, 9.676, 24.488], [3.971, 5.803, 23.017], [7.46, 2.655, 15.616], [7.389, 8.492, 20.3], [7.477, 1.988, 24.558], [3.974, 0.556, 23.029], [0.475, 4.431, 24.484], [4.045, 9.624, 17.889], [5.727, 9.643, 22.538], [2.224, 6.923, 22.719], [5.727, 3.138, 24.123], [2.226, 1.67, 22.735], [6.337, 4.356, 12.386], [5.723, 6.917, 22.726], [0.309, 5.479, 20.989], [2.22, 9.646, 22.533], [9.225, 4.395, 22.534], [2.226, 3.142, 24.119], [5.726, 1.667, 22.742], [5.896, 4.657, 20.348], [1.803, 4.948, 14.794], [9.224, 1.671, 22.737], [7.474, 0.554, 23.03], [0.62, 2.992, 20.333], [0.829, 1.306, 17.8], [6.258, 5.888, 18.694], [2.222, 8.387, 24.112], [3.264, 4.744, 17.06], [1.291, 7.879, 18.465], [0.472, 5.805, 23.011], [7.478, 4.429, 24.491], [9.217, 9.646, 22.536], [9.103, 9.792, 20.302], [4.13, 2.967, 17.687], [0.473, 7.235, 24.539], [5.742, 6.878, 16.389], [1.805, 1.139, 16.202], [3.181, 2.938, 11.672], [3.393, 1.082, 17.95], [1.981, 6.27, 19.254], [8.504, 5.482, 13.487], [5.798, 0.22, 18.812], [6.692, 1.132, 12.493], [9.1, 4.212, 11.819], [5.962, 2.527, 14.167], [0.117, 5.647, 12.096], [3.111, 7.949, 17.265], [9.523, 7.936, 14.366], [5.616, 9.775, 20.464], [6.207, 2.404, 17.144], [8.744, 9.443, 16.61], [3.528, 6.901, 14.722], [2.148, 9.626, 19.033], [4.044, 4.397, 13.633], [0.646, 4.067, 17.122], [10.422, 8.82, 12.509], [8.615, 2.433, 13.737], [0.451, 9.025, 16.671], [2.991, 2.451, 15.873], [6.14, 4.765, 15.247]]}, "structure_after_r2SCAN": {"cell_angstrom": [10.5, 10.5, 30.0], "elements": "O O Si O Si O O O O O Si Si O O O O O O O Si O O Si O O O O O Si O O O O Si O Si O Si O O Si O O O Si O O O Si O Si Si Si Si Si O O O O O O O O O Si Si Si Si O Si O Si O O O Hf O O O O O O O Hf Hf O O O O O Hf Hf O O O O O O Hf Hf O O Hf O Hf O O Hf Hf O Hf Hf O O Hf O Hf O O Hf O O O O O O Hf O Hf O O Hf O O O Hf O Hf Hf O O Hf Hf O Ce Nb Ce O O O O Ce Ce O O O O Nb O Ce O O O O Ce O O O O", "tags": "1110110010000111110001001100101010111010100110110100000000110000011111112122121211122221112122111121111112211221122212222121222211221112112221121111111111111111111111111", "positions_angstrom": [[4.445, 4.26, 10.874], [10.213, 4.275, 9.65], [1.278, 0.75, 9.485], [2.556, 7.418, 8.912], [2.016, 5.28, 16.302], [6.984, 7.423, 14.543], [2.048, 0.667, 8.085], [3.734, 3.728, 6.151], [1.177, 9.675, 10.028], [0.396, 8.59, 7.867], [4.088, 7.032, 8.562], [5.14, 9.681, 7.032], [4.251, 5.845, 7.474], [10.291, 1.364, 9.326], [8.217, 0.919, 15.503], [0.676, 1.461, 14.714], [0.694, 7.326, 10.482], [1.433, 6.807, 16.459], [7.866, 5.01, 7.762], [4.957, 4.532, 6.836], [5.914, 10.472, 8.234], [8.19, 10.476, 9.612], [1.022, 4.642, 8.725], [4.654, 8.32, 7.772], [4.9, 1.622, 11.938], [6.388, 8.783, 10.308], [7.579, 8.41, 8.063], [7.849, 2.363, 8.502], [3.154, 5.794, 13.753], [9.134, 9.117, 5.99], [2.725, 6.162, 12.199], [1.551, 3.405, 7.813], [7.003, 4.622, 10.037], [1.189, 8.236, 9.215], [3.118, 10.282, 15.583], [1.478, 5.999, 11.17], [9.577, 5.466, 18.477], [7.139, 3.821, 8.582], [0.616, 2.799, 12.384], [9.204, 5.132, 5.619], [8.308, 7.104, 13.73], [6.347, 9.361, 5.957], [3.873, 10.435, 6.359], [2.055, 5.092, 9.926], [6.58, 8.214, 11.816], [7.524, 7.031, 5.876], [5.895, 6.755, 11.907], [8.264, 2.113, 11.042], [2.306, 0.413, 6.501], [2.227, 1.558, 10.473], [7.704, 5.474, 6.214], [7.001, 9.549, 9.057], [0.225, 5.644, 6.007], [2.143, 3.384, 6.271], [7.676, 8.526, 6.437], [5.615, 3.677, 8.053], [6.231, 4.824, 5.807], [2.024, 1.841, 5.768], [4.96, 6.432, 9.759], [9.856, 0.382, 12.704], [0.423, 7.21, 5.551], [0.58, 5.734, 7.601], [1.295, 9.807, 5.836], [1.266, 4.502, 5.442], [0.193, 8.676, 6.276], [5.711, 5.365, 10.908], [10.301, 1.823, 13.383], [8.707, 1.516, 9.612], [8.18, 7.87, 12.168], [9.816, 4.286, 17.343], [5.754, 9.095, 16.455], [5.791, 4.248, 13.788], [9.508, 7.151, 22.505], [10.14, 8.373, 19.065], [7.758, 9.903, 24.278], [6.011, 8.614, 23.898], [7.932, 5.922, 20.664], [2.512, 4.631, 22.315], [5.012, 8.712, 19.309], [4.262, 2.221, 24.337], [8.963, 4.357, 16.001], [8.841, 0.338, 18.342], [7.817, 3.409, 20.314], [9.514, 3.372, 23.903], [0.76, 0.787, 22.804], [6.016, 4.622, 22.318], [0.764, 2.221, 24.332], [3.098, 3.286, 19.057], [1.644, 8.766, 13.422], [7.692, 0.721, 20.632], [9.509, 8.615, 23.897], [9.714, 4.246, 20.287], [4.255, 9.905, 24.273], [7.759, 7.463, 24.325], [4.403, 0.584, 20.663], [8.066, 7.869, 17.131], [4.321, 5.523, 20.651], [6.268, 9.542, 12.707], [7.76, 6.032, 22.798], [8.286, 7.114, 19.002], [9.217, 3.012, 18.177], [0.586, 0.559, 20.532], [7.446, 2.046, 18.862], [5.662, 3.281, 19.117], [2.406, 4.879, 20.167], [4.257, 7.465, 24.324], [4.26, 4.66, 24.27], [2.06, 1.425, 19.382], [2.302, 8.423, 15.351], [0.756, 9.906, 24.269], [4.258, 6.034, 22.798], [7.707, 2.902, 15.5], [7.687, 8.705, 20.088], [7.764, 2.219, 24.339], [4.261, 0.787, 22.81], [0.762, 4.662, 24.266], [4.346, 9.854, 17.723], [6.014, 9.873, 22.32], [2.511, 7.153, 22.5], [6.014, 3.369, 23.905], [2.513, 1.901, 22.516], [6.447, 4.448, 12.325], [6.01, 7.147, 22.508], [0.595, 5.699, 20.754], [2.508, 9.877, 22.315], [9.512, 4.626, 22.315], [2.513, 3.373, 23.901], [6.013, 1.898, 22.523], [6.173, 4.874, 20.158], [1.968, 5.138, 14.638], [9.511, 1.901, 22.519], [7.762, 0.784, 22.812], [0.891, 3.196, 20.111], [1.111, 1.494, 17.642], [6.532, 6.098, 18.468], [2.509, 8.617, 23.894], [3.535, 4.973, 16.845], [1.58, 8.085, 18.273], [0.759, 6.036, 22.793], [7.765, 4.659, 24.273], [9.504, 9.876, 22.318], [9.388, 9.996, 20.121], [4.391, 3.182, 17.485], [0.76, 7.466, 24.32], [5.86, 7.078, 16.369], [2.085, 1.312, 16.054], [3.192, 2.917, 11.736], [3.671, 1.293, 17.677], [2.28, 6.471, 19.021], [8.602, 5.577, 13.378], [6.08, 0.431, 18.605], [6.77, 1.124, 12.598], [9.17, 4.242, 11.772], [6.144, 2.64, 14.098], [0.289, 5.566, 12.111], [3.428, 8.154, 17.056], [9.546, 8.042, 14.265], [5.913, 9.981, 20.27], [6.455, 2.589, 16.978], [9.023, 9.693, 16.481], [3.734, 7.07, 14.528], [2.459, 9.832, 18.813], [4.186, 4.52, 13.551], [0.914, 4.275, 16.974], [10.45, 8.861, 12.438], [8.866, 2.628, 13.609], [0.747, 9.25, 16.457], [3.195, 2.673, 15.653], [6.303, 4.837, 15.184]]}, "run_times": ["melt and quench of 2 cells with the learned potential PET-MAD, 64 runs (169 atoms): 2,095 to 5,695 s each on 4 vCPUs (AMD EPYC, Intel Xeon).", "r²SCAN relaxation, 127 runs (169 atoms): 546 to 6,864 s each on 16 vCPUs (AMD EPYC, Intel Xeon).", "HSE06 single point, 4 runs (169 atoms): 672 to 1,962 s each on 16 vCPUs (AMD EPYC, Intel Xeon).", "r²SCAN relaxation, with no result as it passed its time limit: 21,604 s on 16 vCPUs (Intel Xeon)."]}